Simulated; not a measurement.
{"material": "amorphous P₀.₉Hf₀.₁O₂.₄₅ on 4H-SiC", "family": "amorphous insulators on GaN and silicon carbide", "design": {"channel": "4H-SiC", "host": "P", "guest": "Hf", "share": 0.1, "nitrogen": 0}, "what": "one cell of amorphous P₀.₉Hf₀.₁O₂.₄₅", "formula": "Hf3O76P28", "method": "Quenched from the melt with the learned potential PET-MAD, which also gave the vibrations, and relaxed with its cell in r²SCAN (our DFT code). The gap with vibrations is from one snapshot, so its difference from the gap at rest is noisy. A gap is at Γ. It passes over one filled level for every 20 anions, and up to as many empty ones that are spread over fewer than ten atoms. The optical permittivity is from r²SCAN in VASP.", "check_against_measurements": {"summary": "Barriers for holes were compared with 18 photoemission values from three groups, mostly of simple oxides on GaN. A change of insulator within one group's values was 0.63 eV off, against 1.03 eV for predicting no change, but among the metal oxides alone it was hardly better than predicting no change. Barriers for electrons failed the same check (1.6 eV off, no better than no change), and oxynitrides, the interface's own dipole and the other properties are unchecked.", "properties": {"barrier for holes": {"bar": "missed, with an error in a change of 0.63 eV, where 0.5 was allowed and predicting no change gives 1.03", "least_change_taken_as_resolved": "0.65 eV"}}, "failed": {"barrier for electrons": "an error in a change of 1.63 eV, against a bar of 0.50 and 1.60 for predicting no change"}}, "known_limit": "Against 12 measured cases on GaN and SiC, ten of this method's conduction edges were within about 0.8 eV, as often high as low. MgO's was about 3 eV too low, and that of an oxide of Al and Ti 1.5 eV too high. So a change in the barrier for electrons between insulators was no better than predicting none.", "caveats": ["By our own rule, a cell is partly crystallised if its cations' strongest Bragg peak is over half a perfect crystal's. Glassy ones have 0.15 to 0.4 of it, and some lie between.", "The hybrid's gaps of these glasses can miss those of real films by about 2 eV either way. Silica's is 9.9 eV against a measured 8.9 (Afanas'ev and Stesmans, 2000), and MgO's barriers on GaN are 2.3 eV for holes and 0.1 for electrons, against a measured 1.2 and 2.8 (Supardan and colleagues, 2019)."], "quench_ps": 14.1, "partly_crystallised": false, "density_g_cm3": 2.206, "optical_permittivity_zz": 2.02, "gap_ev": {"r2scan": 5.195, "hse06": 6.282, "dielectric_dependent_pbe0": 9.714, "dielectric_dependent_pbe0_with_vibrations": 9.366}, "cations": {"Hf": {"anions_around": 6.0, "median_bond_angstrom": 2.094}, "P": {"anions_around": 4.0, "median_bond_angstrom": 1.57}}, "largest_force_left_ev_angstrom": 0.414, "structure_from_learned_potential": {"lattice_angstrom": [[12.866, 0.0, 0.0], [0.0, 12.866, 0.0], [0.0, 0.0, 12.866]], "sites_fractional": [["O", 0.0294, 0.5425, 0.4814], ["O", 0.7941, 0.0376, 0.5926], ["O", 0.6217, 0.5295, 0.5668], ["O", 0.0888, 0.4848, 0.6755], ["P", 0.0461, 0.9134, 0.123], ["P", 0.2121, 0.2581, 0.5774], ["P", 0.7657, 0.3769, 0.8354], ["P", 0.2243, 0.0515, 0.0569], ["P", 0.0773, 0.1864, 0.74], ["P", 0.3576, 0.5253, 0.5159], ["O", 0.125, 0.2777, 0.3288], ["O", 0.2969, 0.2367, 0.8693], ["O", 0.8251, 0.8693, 0.2071], ["O", 0.4067, 0.7596, 0.8926], ["O", 0.692, 0.9353, 0.7306], ["O", 0.9002, 0.6901, 0.352], ["O", 0.1914, 0.1733, 0.0372], ["P", 0.8826, 0.9487, 0.2759], ["O", 0.7396, 0.4839, 0.4133], ["O", 0.4069, 0.5974, 0.0067], ["O", 0.3025, 0.0222, 0.1303], ["O", 0.6517, 0.8879, 0.1159], ["O", 0.8993, 0.6458, 0.162], ["P", 0.7098, 0.7911, 0.4816], ["O", 0.2534, 0.8401, 0.9963], ["O", 0.9434, 0.7491, 0.8631], ["O", 0.0838, 0.842, 0.7678], ["O", 0.1141, 0.8337, 0.183], ["O", 0.6826, 0.6724, 0.4516], ["O", 0.9585, 0.2301, 0.2192], ["O", 0.9997, 0.1166, 0.6992], ["O", 0.7836, 0.7685, 0.0491], ["P", 0.5134, 0.5628, 0.6072], ["P", 0.72, 0.5642, 0.4959], ["P", 0.1537, 0.1642, 0.3729], ["O", 0.2576, 0.565, 0.5615], ["O", 0.9379, 0.5116, 0.2991], ["O", 0.2057, 0.1791, 0.4854], ["O", 0.2454, 0.6826, 0.1765], ["P", 0.9987, 0.247, 0.3228], ["O", 0.5262, 0.7541, 0.0519], ["P", 0.0387, 0.3835, 0.6456], ["O", 0.2457, 0.0457, 0.9318], ["O", 0.1842, 0.1893, 0.6767], ["O", 0.798, 0.2585, 0.8119], ["O", 0.6685, 0.8678, 0.4119], ["O", 0.3659, 0.473, 0.4171], ["P", 0.733, 0.1558, 0.8355], ["P", 0.7294, 0.8015, 0.1512], ["O", 0.5647, 0.6494, 0.8979], ["O", 0.4483, 0.6268, 0.5278], ["P", 0.2928, 0.7985, 0.8996], ["P", 0.1906, 0.7913, 0.7499], ["O", 0.2172, 0.7119, 0.8432], ["O", 0.9942, 0.3924, 0.9663], ["P", 0.6121, 0.6707, 0.7904], ["O", 0.8146, 0.0648, 0.8015], ["O", 0.7877, 0.3942, 0.957], ["P", 0.7513, 0.0394, 0.6961], ["O", 0.5191, 0.9158, 0.6291], ["O", 0.8714, 0.4375, 0.8092], ["P", 0.9333, 0.7782, 0.4294], ["O", 0.0444, 0.3076, 0.742], ["O", 0.8909, 0.5633, 0.9615], ["O", 0.8314, 0.0379, 0.3196], ["O", 0.8187, 0.5713, 0.5572], ["P", 0.9689, 0.7778, 0.7513], ["P", 0.47, 0.6844, 0.9757], ["O", 0.493, 0.9435, 0.0136], ["O", 0.0751, 0.6832, 0.0632], ["Hf", 0.9056, 0.4612, 0.451], ["O", 0.0682, 0.6583, 0.2583], ["O", 0.6739, 0.7908, 0.5997], ["O", 0.4337, 0.4725, 0.6117], ["P", 0.1376, 0.7076, 0.1604], ["P", 0.5238, 0.8788, 0.1026], ["O", 0.3066, 0.3174, 0.588], ["Hf", 0.9229, 0.7087, 0.0118], ["P", 0.2212, 0.1684, 0.9156], ["P", 0.9021, 0.4491, 0.9346], ["O", 0.8331, 0.7887, 0.4977], ["O", 0.6706, 0.1315, 0.728], ["O", 0.9761, 0.8641, 0.046], ["O", 0.5835, 0.7882, 0.7677], ["P", 0.9522, 0.6203, 0.2607], ["O", 0.0315, 0.1434, 0.3913], ["O", 0.0267, 0.7535, 0.492], ["P", 0.6086, 0.8665, 0.6749], ["O", 0.8983, 0.8461, 0.6957], ["O", 0.2036, 0.7456, 0.6447], ["O", 0.6677, 0.4065, 0.7884], ["O", 0.6945, 0.7223, 0.2235], ["Hf", 0.102, 0.6206, 0.5858], ["O", 0.9449, 0.8787, 0.3642], ["O", 0.6806, 0.1526, 0.9343], ["O", 0.9842, 0.9762, 0.2076], ["O", 0.008, 0.6781, 0.696], ["O", 0.9412, 0.3204, 0.3966], ["O", 0.7174, 0.6378, 0.7702], ["O", 0.2775, 0.8687, 0.7927], ["O", 0.1111, 0.1666, 0.8557], ["O", 0.1113, 0.9999, 0.07], ["O", 0.5249, 0.6147, 0.7133], ["O", 0.1085, 0.3248, 0.5611], ["O", 0.933, 0.3891, 0.5974], ["O", 0.2121, 0.0911, 0.3114], ["O", 0.4759, 0.8706, 0.2053]]}, "structure_after_r2scan": {"lattice_angstrom": [[12.338, 1.129, -0.578], [1.129, 12.342, 0.321], [-0.578, 0.321, 13.091]], "sites_fractional": [["O", 0.0446, 0.5561, 0.4844], ["O", 0.7818, 0.0599, 0.5662], ["O", 0.6467, 0.5395, 0.5691], ["O", 0.14, 0.5088, 0.6854], ["P", 0.0356, 0.8968, 0.1105], ["P", 0.27, 0.1916, 0.6468], ["P", 0.7456, 0.398, 0.8179], ["P", 0.1831, 0.051, 0.1344], ["P", 0.117, 0.2049, 0.7969], ["P", 0.3739, 0.5469, 0.5082], ["O", 0.161, 0.1816, 0.3834], ["O", 0.2553, 0.2889, 0.0155], ["O", 0.7984, 0.883, 0.1606], ["O", 0.3918, 0.7026, 0.8843], ["O", 0.6083, 0.0119, 0.6377], ["O", 0.9143, 0.7074, 0.3182], ["O", 0.1174, 0.1754, 0.1016], ["P", 0.8428, 0.9694, 0.224], ["O", 0.7634, 0.4812, 0.4224], ["O", 0.5367, 0.5372, 0.9561], ["O", 0.2101, 0.0131, 0.2406], ["O", 0.6136, 0.883, 0.0587], ["O", 0.9177, 0.6282, 0.1476], ["P", 0.7021, 0.8074, 0.4498], ["O", 0.2592, 0.8019, 0.0129], ["O", 0.9503, 0.7315, 0.8501], ["O", 0.0431, 0.8662, 0.7619], ["O", 0.1041, 0.8039, 0.1863], ["O", 0.6816, 0.6831, 0.4436], ["O", 0.9783, 0.18, 0.2631], ["O", 0.0233, 0.1679, 0.7463], ["O", 0.7822, 0.7651, 0.0176], ["P", 0.5316, 0.5858, 0.6024], ["P", 0.7383, 0.5678, 0.4976], ["P", 0.1677, 0.0855, 0.4724], ["O", 0.2666, 0.6035, 0.5411], ["O", 0.9532, 0.5037, 0.3095], ["O", 0.1788, 0.1516, 0.575], ["O", 0.2734, 0.6446, 0.1936], ["P", 0.025, 0.1973, 0.3647], ["O", 0.5171, 0.7211, 0.0434], ["P", 0.1204, 0.394, 0.6744], ["O", 0.2716, 0.0723, 0.0564], ["O", 0.235, 0.1606, 0.7571], ["O", 0.7626, 0.271, 0.795], ["O", 0.6516, 0.8824, 0.3648], ["O", 0.3841, 0.4698, 0.4291], ["P", 0.6701, 0.1976, 0.7768], ["P", 0.7178, 0.8022, 0.11], ["O", 0.5881, 0.7091, 0.8707], ["O", 0.4554, 0.6427, 0.5057], ["P", 0.2843, 0.7794, 0.9097], ["P", 0.1632, 0.8072, 0.7589], ["O", 0.1946, 0.7134, 0.8492], ["O", 0.9881, 0.3412, 0.9658], ["P", 0.6306, 0.7117, 0.7643], ["O", 0.7437, 0.0768, 0.7667], ["O", 0.7725, 0.4052, 0.9386], ["P", 0.7068, 0.0788, 0.6442], ["O", 0.4682, 0.8977, 0.5679], ["O", 0.8633, 0.4275, 0.7998], ["P", 0.9271, 0.7956, 0.3964], ["O", 0.1141, 0.3363, 0.7841], ["O", 0.9022, 0.545, 0.9514], ["O", 0.7766, 0.0745, 0.236], ["O", 0.844, 0.5693, 0.5613], ["P", 0.9401, 0.7928, 0.7446], ["P", 0.5111, 0.656, 0.9476], ["O", 0.433, 0.8995, 0.9452], ["O", 0.0972, 0.6512, 0.066], ["Hf", 0.9437, 0.4541, 0.4632], ["O", 0.0944, 0.6171, 0.2585], ["O", 0.6756, 0.8312, 0.5625], ["O", 0.4595, 0.4982, 0.6198], ["P", 0.1562, 0.6723, 0.1679], ["P", 0.4838, 0.8617, 0.0508], ["O", 0.3843, 0.1577, 0.6321], ["Hf", 0.9355, 0.6908, 0.9971], ["P", 0.2021, 0.1949, 0.0186], ["P", 0.8981, 0.4284, 0.9253], ["O", 0.8338, 0.7892, 0.4688], ["O", 0.6398, 0.2032, 0.6531], ["O", 0.9752, 0.8525, 0.0242], ["O", 0.6008, 0.8381, 0.7301], ["P", 0.9699, 0.6065, 0.2543], ["O", 0.0361, 0.0953, 0.453], ["O", 0.0339, 0.7786, 0.4608], ["P", 0.5763, 0.8983, 0.6176], ["O", 0.838, 0.869, 0.7118], ["O", 0.1887, 0.7698, 0.6563], ["O", 0.6446, 0.4606, 0.7641], ["O", 0.7039, 0.7219, 0.1896], ["Hf", 0.1061, 0.6487, 0.5784], ["O", 0.8969, 0.9076, 0.3351], ["O", 0.5846, 0.2135, 0.8451], ["O", 0.9579, 0.9729, 0.1758], ["O", 0.9881, 0.7104, 0.6679], ["O", 0.9794, 0.302, 0.4159], ["O", 0.7416, 0.6576, 0.7524], ["O", 0.2468, 0.8754, 0.8143], ["O", 0.1402, 0.1691, 0.9129], ["O", 0.1092, 0.9761, 0.0705], ["O", 0.5368, 0.6663, 0.6872], ["O", 0.2287, 0.3235, 0.6367], ["O", 0.0218, 0.3805, 0.6043], ["O", 0.2398, 0.98, 0.4767], ["O", 0.4375, 0.8842, 0.1473]]}, "run_times": ["r²SCAN and HSE06 on the channel's crystal in our DFT code (8 atoms): 8 s on 16 vCPUs (Intel Xeon).", "melt, quench and vibrations of the glass with PET-MAD, 6 runs (107 atoms): 2,508 to 2,619 s each on 4 vCPUs (AMD EPYC).", "r²SCAN relaxation of the glass in our DFT code, 6 runs (107 atoms): 429 to 899 s each on 16 vCPUs (AMD EPYC, Intel Xeon).", "levels of the glass in our DFT code, once with HSE06 and twice with dielectric-dependent PBE0, 6 runs (107 atoms): 278 to 500 s each on 16 vCPUs (AMD EPYC, Intel Xeon).", "melt and quench of the insulator on the channel with PET-MAD, 10 runs (280 atoms): 971 to 2,320 s each on 16 vCPUs (AMD EPYC).", "r²SCAN relaxation of the stack in our DFT code, 10 runs (376 atoms): 467 to 930 s each on 16 vCPUs (Intel Xeon)."]}